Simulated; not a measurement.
{"formula": "MgIr3B2", "space_group": "P6/mmm", "property": "Bader charges", "method": {"name": "r²SCAN, with Bader's analysis of the density", "program": "our DFT code", "known_error": "In our tests on over 100 crystals, our DFT code's and VASP's mean charges of an element differed by 0.01 e in the median, and by about 0.3 e at most, in perchlorates, where our DFT code's match a calculation with all the electrons."}, "notes": ["A Bader charge is not an oxidation state: in a salt it's usually smaller, and in an alloy it also counts how the atoms share the space.", "Our own script averages the atoms' charges, and gives any maximum of the density on a bond between two like atoms of a non-metal or metalloid to those atoms.", "Electrons between the atoms, as in an electride, count as an atom's unless the density has a maximum there.", "The values leave out spin–orbit coupling."], "values": {"mean_charges_e": {"Mg": 1.67, "Ir": -0.64, "B": 0.13}, "mean_basin_volumes_Å3": {"Mg": 6.1, "Ir": 19.3, "B": 6.4}}, "structure": {"cell": {"a": 5.549, "c": 2.885}, "sites": [["Mg", "1a", 0, 0, 0], ["Ir", "3g", 0.5, 0, 0.5], ["B", "2c", "1/3", "2/3", 0]], "relaxed_in": "r²SCAN", "starting_structure": "a calculated one from the Open Quantum Materials Database"}, "ground_state": {"method": "r²SCAN", "program": "our DFT code", "energy_above_hull_meV_per_atom": 10, "magnetic_order": "none"}, "run_times": {"this_property": ["Our DFT code, r²SCAN single point with Bader charges (6 atoms, 1,377 k-points): 20 s on 4 vCPUs (AMD EPYC)."]}}